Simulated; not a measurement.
{"formula": "NaCu2UI8", "space_group": "P-1", "property": "magnetic ground state among collinear orders", "method": {"name": "r²SCAN+U (U = 1 eV on uranium)", "program": "dft", "known_error": "On oxides and halides of Ce and uranium we have tested it on only two measured magnets, which are too few to give its error."}, "notes": ["The moments are spins alone, and a site's is that within a sphere whose radius is about 0.4 of its atom's shortest bond.", "A label such as I1 counts that element's sites, in the structure's order.", "The values with spin–orbit coupling rest on a further run, with no atom moved and the spins started along c. All the others leave it out. A small change in an actinide's spin doesn't show that the coupling matters little.", "r²SCAN binds monovalent Cu in halides too weakly against divalent Cu and the metal, by 0.3 to 0.5 eV for each Cu atom in our tests against measurement. So it makes the real CuCl, CuBr and CuI unstable, and halides with less Cu too stable.", "The moments on uranium are the spins alone, without the orbital moment, which opposes the spin and is usually as large or larger. The real moments on uranium, and their order, may be quite different, or they may vanish.", "The ground state's band edges weren't searched for again with spin–orbit coupling, so its gap with that may be too wide. The ground state's two gaps alone don't show whether spin–orbit coupling has inverted the bands.", "In our tests on UO₂, CeO₂ and CeF₃, the gap in r²SCAN+U was about 1 to 3 eV too narrow (against the measured gaps in Chen and Kaltsoyannis, J. Phys. Chem. C 126, 11426, 2022; Lukens et al., Chemical Science, 2023; and Itoh et al., Journal of Luminescence, 2009)."], "caution": "Some of these results are doubtful; see the notes after them.", "values": {"magnetic_order": "antiferromagnetic", "kind_of_order_is_decided_in_this_method": true, "net_moment_μB_per_formula_unit": 0.0, "site_moments_μB": {"Cu": [0.24, -0.24], "U": [2.09, -2.09], "I1": [0.06, -0.06], "I3": [0.05, -0.05], "I4": [0.09, -0.09]}, "with_spin_orbit": {"sizes_of_spin_moments_μB": {"Cu": 0.21, "U": 1.96}}, "without_it_on_the_same_k_points": {"sizes_of_spin_moments_μB": {"Cu": 0.24, "U": 2.09}}, "list_of_orders": [{"order": "the ground state's order (spins opposed in none of the U–U pairs at 7.47 Å, all at 7.67 Å and all at 8.92 Å)", "energy_meV_per_magnetic_atom": -4.1}, {"order": "parallel spins", "energy_meV_per_magnetic_atom": 0}, {"order": "spins opposed in all of the U–U pairs at 7.47 Å, all at 7.67 Å and none at 8.92 Å", "energy_meV_per_magnetic_atom": 4.7}, {"order": "spins opposed in all of the U–U pairs at 7.47 Å, none at 7.67 Å and all at 8.92 Å", "energy_meV_per_magnetic_atom": 4.7}]}, "structure": {"cell": {"a": 7.465, "b": 7.67, "c": 8.92, "alpha": 69.2, "beta": 90.05, "gamma": 82.03}, "sites": [["Na", "1a", 0, 0, 0], ["Cu", "2i", 0.4652, 0.3826, 0.1414], ["U", "1b", 0, 0, 0.5], ["I", "2i", 0.1273, 0.2367, 0.6665], ["I", "2i", 0.1394, 0.2569, 0.1838], ["I", "2i", 0.3644, 0.7459, 0.5747], ["I", "2i", 0.3957, 0.7411, 0.069]], "relaxed_in": "r²SCAN+U (U = 1 eV on uranium)", "starting_structure": "a calculated one from the Alexandria database"}, "ground_state": {"method": "r²SCAN+U", "program": "dft", "energy_above_hull_meV_per_atom": 35}, "notes_on_the_results": {"notes": ["By their coarse meshes of k-points, the list's energies can be several meV off.", "Spins are parallel out to 7.47 Å, and opposed in all of the U–U pairs at 7.67 Å and in all at 8.92 Å. The spins form alternating (011) layers, 6.7 Å apart. With its spins parallel, the net moment is 1.00 μB per formula unit, which counts the spin outside the spheres too.", "This is the lowest state found from nine collinear starts. The list's distances and energies, per U, are from rougher runs with fewer k-points, on the structure relaxed from parallel spins. With the full k-points, and relaxed only where that promised a gain, this state lies 4.2 meV per U below parallel spins. Relaxing this order promised next to no gain, so its structure is the one to which the parallel start relaxed. The list leaves out further states, from +93 up.", "The electrons with a U may settle in several states, and this is the lowest that a search found in this cell."]}}